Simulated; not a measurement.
{"formula": "CuScO2", "space_group": "R-3m", "property": "point defect", "of": {"defect": "Co on Sc's site"}, "method": {"name": "HSE06 supercell at one k-point, with the atoms held where r²SCAN left them after a search in PBEsol, and corrected for its size", "program": "VASP 6.6.1, with our DFT code for the band gap and the permittivities, and pydefect 0.10.1 for the correction", "known_error": "Twelve levels of V to Ni in five semiconductors, none an oxide or halide, lay 0.2 eV too near the valence band on average and up to 0.75."}, "notes": ["Charges from +2 to −2 were calculated, in a supercell of 60 atoms whose images lie 9.6 Å apart. There, at one mean-value k-point, away from Γ, VASP relaxed 22 defect structures with PBEsol, and then, with r²SCAN, the best at each charge that the defect held. A relaxation stops, often at its first step in the second functional, once it is predicted to gain under 4 meV more in the first or 8 meV in the second, and that gain is counted. One that runs out of steps may have up to 50 meV left. The size correction (after Kumagai and Oba) uses a static permittivity of 8.0 to 14.8 by axis.", "Where Co has a partly filled d or f shell, its levels are less sure, since its structures and spins are r²SCAN's, and a hybrid too can misplace such a shell.", "An electron that might trap itself beside it wasn't sought. Only the nearest neighbours are listed, so longer bonds may be left out.", "The remaining notes are on the crystal's structure and ground state.", "r²SCAN binds monovalent Cu in oxides too weakly against divalent Cu and the metal, by about 0.1 eV for each Cu atom in our test against measurement. So it makes Cu₂O unstable against CuO and Cu, though the real one is stable.", "r²SCAN puts Cu's and Ag's filled d levels too high, so such a compound's gap is typically 0.8 to 1.5 eV too narrow, and can close."], "caution": "Some of these results are doubtful; see the notes after them.", "structure": {"cell": {"a": 3.216, "c": 17.031}, "sites": [["Cu", "3a", 0, 0, 0], ["Sc", "3b", 0, 0, 0.5], ["O", "6c", 0, 0, 0.107]], "relaxed_in": "r²SCAN", "starting_structure": "a measured one from the Crystallography Open Database"}, "values": {"host_band_gap_eV": 3.6, "stable_charges": [0, -1], "transition_levels": [{"charges": "0/-1", "above_valence_band_eV": 0.33, "below_conduction_band_eV": 3.27}]}, "ground_state": {"method": "r²SCAN", "program": "our DFT code", "energy_above_hull_meV_per_atom": 12, "magnetic_order": "none"}, "notes_on_the_results": {"notes": ["VASP then ran HSE06 on three of the defect's structures and on the perfect cell, with the atoms held. Those are the states that were stable in r²SCAN or might become so, and the hybrid hasn't tested any other charge. The valence-band top is the perfect cell's highest level, moved by r²SCAN's step from its k-point to the true top, and the gap of 3.6 eV is HSE06's by our DFT code.", "As the Fermi level rises through the gap, the defect's charge goes from 0 to −1. (0/−1) lies 0.33 eV above the valence-band top and 3.27 eV below the conduction-band bottom. No positive state was found to be stable in the gap.", "Counting from the valence-band top, the study from r²SCAN's energies, in the same gap, has (0/−1) at 1.19 eV; (−1/−2) at 3.28 eV.", "At a charge of 0, it has 6 O at 1.98 Å, where Sc had 6 O at 2.12 Å. At a charge of −1, with three unpaired electrons and 92% of the atoms' spin on one Co, it has 6 O at 2.13 Å, where Sc had 6 O at 2.12 Å.", "HSE06 often makes so wide a gap too narrow, by a few tenths of an eV or, in the widest, by over 2 eV, so levels may lie further from one edge or both than is given, and one just inside the true gap may be missed."]}, "run_times": {"this_property": ["Our DFT code, r²SCAN single point (4 atoms, 196 k-points): 3 s on 4 vCPUs (AMD EPYC).", "Our DFT code, HSE06 single point with band energies, 2 runs (4 atoms, 196 k-points): 7 s (bands at 1 k-point) and 23 s (bands at 3 k-points) on 16 vCPUs (AMD EPYC).", "Our DFT code, r²SCAN single point with band energies (4 atoms, 432 k-points, bands at 4 k-points): 3 s on 4 vCPUs (AMD EPYC).", "Our DFT code, r²SCAN DFPT Γ-point phonons, permittivity and Born charges with their ground state (4 atoms, 338 k-points, further k-points of its own for the field's response): 13 s on 4 vCPUs (AMD EPYC).", "pydefect, finite-size charge corrections, 31 runs: 2 to 4 s each on 4 vCPUs, summing to 72 s.", "Its runs, timed or not, include those on the perfect crystal, and the semilocal search for the defect's structures."]}}